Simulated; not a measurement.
{"formula": "Rh2AgSn4", "space_group": "R-3m", "property": "relaxed structure and formation energy", "method": {"name": "r²SCAN", "program": "dft", "known_error": "On alloys and other crystals with few anions or none in our tests, it missed measured formation enthalpies by 0.05 eV per atom and volumes by 1.5% on average. Its competing phases and elements may have used any of our builds. Put on one zero, their energies agreed within 0.13 meV per atom in nine of ten, but about one magnetic run in fifty ended in another state."}, "notes": ["A learned potential took the relaxation's first steps, and DFT finished it. No distortion of lower symmetry was looked for, except any that an order of spins or orbitals brings, so the crystal may be unstable against one.", "The values with spin–orbit coupling rest on a further run, with no atom moved. All the others leave it out.", "The hull is built from a list of measured and predicted phases of these elements, in the same method. Most of those were relaxed by a learned potential and then loosely by DFT, which in a few left the potential's cell as it was.", "In our tests the cohesive energies of 22 transition metals missed by 0.4 eV per atom on average, and a compound carries its elements' errors in proportion.", "The states at the Fermi level are averaged over about 0.1 eV.", "A label such as Sn1 counts that element's sites, in the structure's order.", "The formation energy is relative to fcc Rh, fcc Ag and grey Sn.", "Our list of phases has no other structure of this formula, so none was compared.", "r²SCAN puts grey tin, the reference for Sn, about 0.1 eV per atom too far below white tin, the metal (against the real difference in Mehl et al., arXiv:2010.07168). So a metal's formation energy can be about 0.1 eV too high for each Sn atom, as our fit to measured intermetallics also finds, with a wide scatter. That changes its energy above the hull only where elemental Sn is a competing phase."], "values": {"formation_energy_eV_per_atom": -0.29, "energy_above_hull_meV_per_atom": 59, "cohesive_energy_eV_per_atom": 4.12, "band_gap_eV": 0.0, "states_at_fermi_level_per_eV_per_atom": 0.38, "unenhanced_sommerfeld_coefficient_mJ_per_K2_per_mol_of_atoms": 0.89, "density_g_per_cm3": 8.82, "volume_Å3_per_atom": 21.21, "magnetic_order": "none", "formation_energy_with_spin_orbit_eV_per_atom": -0.285, "band_gap_with_spin_orbit_eV": 0.0, "states_at_fermi_level_with_spin_orbit_per_eV_per_atom": 0.38, "dimensions_of_bonding": 3, "is_polar": false, "nearest_neighbours_Å": {"Rh–Sn": 2.67, "Rh–Ag": 2.78}, "neighbours": {"Rh": "7 Sn (3 at 2.67, 3 at 2.73 and 1 at 2.79 Å) and 1 Ag at 2.78 Å", "Ag": "2 Rh at 2.78 Å and 6 Sn at 2.95 Å", "Sn1": "4 Rh (3 at 2.67 and 1 at 2.79 Å) and 6 Sn (3 at 3.05 and 3 at 3.30 Å)", "Sn2": "3 Rh at 2.73 Å, 3 Ag at 2.95 Å and 3 Sn at 3.30 Å"}, "lowest_mixture_of_other_formulas": [{"formula": "RhSn2", "space_group": "Fm-3m", "share_of_atoms": 0.857, "formation_energy_eV_per_atom": -0.407, "structure_is_by_analogy": true}, {"formula": "Ag", "share_of_atoms": 0.143}], "energy_above_that_mixture_meV_per_atom": 59}, "structure": {"cell": {"a": 4.28, "c": 28.076}, "sites": [["Rh", "6c", 0, 0, 0.0989], ["Ag", "3a", 0, 0, 0], ["Sn", "6c", 0, 0, 0.1984], ["Sn", "6c", 0, 0, 0.3905]], "relaxed_in": "r²SCAN", "before_relaxation": {"source": "a calculated one from the Alexandria database", "space_group": "R-3m", "cell": {"a": 4.323, "c": 28.296}, "sites": [["Rh", "6c", 0, 0, 0.0987], ["Ag", "3a", 0, 0, 0], ["Sn", "6c", 0, 0, 0.1986], ["Sn", "6c", 0, 0, 0.3905]]}}, "notes_on_the_results": {"notes": ["No lower state came from starting with parallel or opposed spins."]}, "run_times": {"relaxation_and_ground_state": ["The learned potential PET-MAD, first guess at the structure, which DFT may not use (7 atoms): 12 s on 4 vCPUs (AMD EPYC).", "r²SCAN single point, 9 runs: from 10 s (7 atoms, 256 k-points, light settings) to 29 s (14 atoms, 128 k-points, spin-polarised, light settings) on 4 vCPUs (AMD EPYC), summing to 2.7 min.", "r²SCAN single point, 2 runs (14 atoms, 128 k-points, spin-polarised, light settings): 14 to 16 s each on 16 vCPUs (AMD EPYC).", "r²SCAN relaxation, 2 runs (7 atoms): 7 s (338 k-points, 5 steps) and 10 s (722 k-points, 4 steps) on 16 vCPUs (AMD EPYC).", "r²SCAN single point with band energies (7 atoms, 392 k-points, bands at 156 k-points): 24 s on 4 vCPUs (AMD EPYC).", "r²SCAN single point with density of states (7 atoms, 121 k-points, 968-point k-mesh for the density of states): 15 s on 4 vCPUs (AMD EPYC).", "r²SCAN+SOC single point with density of states (7 atoms, 121 k-points, 968-point k-mesh for the density of states): 16 s on 16 vCPUs (AMD EPYC).", "Together these used 31 vCPU-minutes."]}}